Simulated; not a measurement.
{"formula": "Sr2WMoO6", "space_group": "P2_1/c", "property": "lattice thermal conductivity", "of": {"temperature_K": 300}, "method": {"name": "the phonons' Boltzmann equation with three-phonon, four-phonon and isotope scattering but none by spins, and wave-like tunnelling between branches, on forces from r²SCAN+U", "program": "The DFT code, phono3py 4.13 and FourPhonon 1.3, with our own scripts for the force constants", "known_error": "Our test against measurement left out runs that failed such a check."}, "notes": ["W and Mo are ordered here on sites with like surroundings, over which a real sample may mix them at random. The conductivity is the ordered model's. Scattering by disorder is left out, so the disordered alloy's may be several times lower, above all where it mixes unlike masses.", "The forces are those of the antiferromagnetic state that was calculated, at 0 K. Heat that the spins carry is left out, and so is their scattering of phonons. That scattering would lower the lattice's part, above all where the spins are disordered. In our test at 300 K, MnF₂, MnO and MnTe, and NiO and Fe₂O₃ with a U, came out at 0.7 to 1.4 times their measured conductivities, but Cr₂O₃ at 3.4 times.", "Wavevectors q are in the reciprocal axes of the conventional cell.", "The values leave out spin–orbit coupling.", "The remaining notes are on the crystal's structure and ground state.", "The gap in r²SCAN+U may be too narrow, but a U on Mo or W can also open a gap in a crystal that is really a metal.", "The magnetic orders were compared without spin–orbit coupling, which is strong on W, and can change which is lowest.", "r²SCAN+U can choose the wrong magnetic order, or give one to a crystal that really has none."], "caution": "Some of these results are doubtful; see the notes after them.", "values": {"conductivity_W_per_m_K": null}, "structure": {"cell": {"a": 5.724, "b": 5.74, "c": 9.771, "beta": 126}, "sites": [["Sr", "4e", 0.2574, 0.0242, 0.7499], ["W", "2a", 0, 0, 0], ["Mo", "2d", 0.5, 0, 0.5], ["O", "4e", 0.1783, 0.0083, 0.2381], ["O", "4e", 0.2489, 0.7277, 0.0332], ["O", "4e", 0.3041, 0.216, 0.0318]], "relaxed_in": "r²SCAN+U (U = 3 eV on W and 2.7 eV on Mo)", "starting_structure": "a calculated one from the Alexandria database"}, "ground_state": {"method": "r²SCAN+U", "program": "dft", "energy_above_hull_meV_per_atom": 0, "magnetic_order": "antiferromagnetic"}, "notes_on_the_results": {"notes": ["Those differ slightly, which adds to the error of any difference between the runs, and can by itself fail a check.", "The conductivity isn't settled, since the fitted force constants miss the cubic forces by 26.2%, where the limit is 25%. That is a failure of the fit, which in a magnet or a metal can come of the electrons changing their state as the atoms move.", "The solution itself came to 4.67 W/(m K), as a mean over directions. That and the figures below may be far off, and count as no values. The force constants were fitted to the forces in 70 randomly displaced supercells, with Born charges found by perturbation theory with PBEsol+U, on the crystal as relaxed in that, with a U of 4.38 eV on Mo and 6.2 eV on W.", "By direction, the solution came to 4.65 W/(m K) along a, 4.33 along b and 5.14 along c, and its principal values are 4.33, 4.53 and 5.15. The lowest lies along b.", "The heat capacity is 2.58 MJ/(m³ K). In displacements as large as classical thermal motion's, the cubic forces are 16% of the harmonic ones. The strongest bonds set that figure, which says little of a loosely held atom. Over all the modes, most of which carry little heat, the phonons' widths are on average 2.3% of their frequencies. Four-phonon collisions make 5% of the scattering of those that carry the heat.", "Half of the heat is carried by phonons below 60 cm⁻¹, and nine tenths below 174, in a spectrum that reaches 810 and whose widest gap runs from 437 to 547. Half is carried by free paths of over 33 nm, in modes that hold 0.65% of the heat capacity. Half is carried by phonons that are faster than 2.9 km/s, and half by those that live longer than 10 ps. These medians follow whichever modes still carry the heat, so more scattering can raise them.", "By frequency, in steps of 50 cm⁻¹ from zero, the shares of the heat are 34, 41, 9, 7, 2 and 2%, with 5% above 300. By branch, counted from the lowest at each wavevector, the first 6 carry 23, 22, 24, 2, 4 and 1%, and the other 54 together 24%.", "These are the 8 modes with the largest shares of the heat on this mesh of 405 wavevectors, each with its number of equivalent wavevectors, its frequency, speed and lifetime, and their joint share: branch 3 at q = (1/9, 0, −1/45), ×2, 44 cm⁻¹, 5.8 km/s, 34 ps, 3.9%; branch 3 at q = (0, 1/9, 0), ×2, 37 cm⁻¹, 5.7 km/s, 38 ps, 3.7%; branch 3 at q = (1/9, 0, −2/9), ×2, 51 cm⁻¹, 6.0 km/s, 28 ps, 3.6%; branch 3 at q = (0, 1/9, 1/5), ×4, 65 cm⁻¹, 5.8 km/s, 15 ps, 3.0%; branch 3 at q = (0, 0, 1/5), ×2, 57 cm⁻¹, 6.4 km/s, 18 ps, 2.8%; branch 3 at q = (1/9, 1/9, −2/9), ×4, 64 cm⁻¹, 5.9 km/s, 10 ps, 2.1%; branch 3 at q = (1/9, 1/9, −1/45), ×4, 60 cm⁻¹, 5.7 km/s, 11 ps, 2.0%; branch 2 at q = (1/9, 0, −2/9), ×2, 31 cm⁻¹, 3.8 km/s, 36 ps, 1.9%. The modes nearest Γ also stand for the longer waves that the mesh misses, so their shares, and those of the lowest frequencies, depend on the mesh.", "It would be 5% higher without four-phonon scattering, the same with one isotope of each element, and 1% lower by relaxation times, which treat every collision as resisting the flow. Tunnelling between modes gives 9% of it, or 0.44 W/(m K), which is left out of the shares of the heat above. Our own correction for the longest sound waves, which phono3py's mesh samples poorly, gives 15% of the conductivity. In grains of 100 nm, whose walls scatter every phonon, it is 3.31 W/(m K), or 71% as much. That includes 0.44 W/(m K) of tunnelling, which was calculated again with the walls' scattering added to the modes' widths. Of the heat in those grains, tunnelling aside, half is carried below 75 cm⁻¹ and nine tenths below 242, and the lowest three branches carry 58%. With tunnelling, the conductivity within such a grain is 3.29 W/(m K) along a, 3.14 along b and 3.52 along c. Tunnelling isn't calculated again for the mean values without four-phonon scattering and with one isotope of each element, but is held at 0.44 W/(m K).", "By the fitted force constants, the lowest optical mode at Γ is 84 cm⁻¹, with 70% of its kinetic energy on Sr and 19% on W; and the lowest mode of the waves that double the cell, at q = (0, 0, 1/2), is 58 cm⁻¹, moving the atoms mostly along b, with 42% of its kinetic energy on Sr, 29% on W, 17% on O and 13% on Mo. A mode can be low because its atoms are heavy, so these shares needn't show which atom is held most loosely.", "A separate calculation of its harmonic spectrum, by frozen waves, found no imaginary mode at its own wavevectors.", "The remaining notes are on the crystal's structure and ground state.", "The lowest calculated mixture of competing phases rests on the fitted energy of Mo, with which that metal's compounds are usually off by 0.1 eV for each of its atoms, and seldom by over 0.3. Alloys and other metal-rich compounds of Mo are left out in r²SCAN+U, and one of them might lower the mixture."]}, "run_times": {"this_property": ["Drawing of randomly displaced supercells: 3 s on 4 vCPUs (AMD EPYC).", "r²SCAN+U single point, 72 runs (spin-polarised): from 19 s (60 atoms, 2×2×2 k-mesh) to 5.9 min (100 atoms, 6 k-points) on 16 vCPUs, summing to 1.9 h.", "r²SCAN+U single point, 2 runs (100 atoms, 6 k-points, spin-polarised): 4.8 to 4.9 min each on 16 vCPUs (AMD EPYC).", "PBEsol+U single point, 4 runs (20 atoms, spin-polarised): from 17 s (24 k-points, light settings) to 41 s (36 k-points) on 4 vCPUs (Intel Xeon), summing to 1.9 min.", "PBEsol+U single point (20 atoms, 150 k-points, spin-polarised): 16 s on 16 vCPUs (AMD EPYC).", "PBEsol+U search for the lowest filling of the orbitals, 2 runs (20 atoms, 12 k-points, spin-polarised, light settings): 18 to 83 s each on 4 vCPUs (Intel Xeon).", "PBEsol+U relaxation (20 atoms, 36 k-points, spin-polarised, 7 steps): 15 s on 16 vCPUs (AMD EPYC).", "PBEsol+U single point with band energies, 2 runs (20 atoms, 150 k-points, spin-polarised): 25 s (bands at 147 k-points) and 43 s (bands at 89 k-points) on 16 vCPUs.", "PBEsol+U DFPT permittivity and Born charges with their ground state (20 atoms, 75 k-points, further k-points of its own for the field's response, spin-polarised): 2.4 min on 16 vCPUs (AMD EPYC).", "phono3py and FourPhonon, phonon Boltzmann transport with three-phonon scattering and randomly sampled four-phonon processes, after a fit of force constants to given forces (20 atoms, 405 three-phonon q-points): 7.0 min on 16 vCPUs (AMD EPYC).", "Together these used 36 vCPU-hours."]}}